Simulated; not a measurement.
{"material": "amorphous Si₆₆La₂₄Sr₁₀ oxide", "family": "silicate glasses and oxynitrides", "design": {"base": "Si", "second": "La", "second_percent": 24, "third": "Sr", "third_percent": 10, "fourth": null, "fourth_percent": 0, "nitrogen": 0}, "nominal_atomic_percent": {"La": 8.63, "O": 64.03, "Si": 23.74, "Sr": 3.6}, "method": "The learned potential PET-MAD-S 1.6 cooled 6 melts of about 100 atoms (starting temperature 3900 to 4400 K) at 86 to 97 K/ps, with its pressure corrected to DFT's, to 45% of their starting temperature, and then to 300 K in a few ps. r²SCAN+rVV10 then relaxed each glass's atoms and volume at 0 K. Springs kept the hot anions from pairing. So fast a quench leaves more disorder than a real glass has, and the composition may really crystallise or unmix. VASP then calculated the cells in r²SCAN+rVV10 at one k-point, without spin. A cell counts as relaxed if no force is over 0.15 eV/Å. A learned potential proposes how the ions follow a strain or a field, and directions in which it slides are pinned. That can leave one cell's modulus a fifth too high. The moduli are Voigt's averages, an upper bound. Neighbours are counted within 1.32 times the cation's usual distance to its three nearest anions, and their means are over the cations. The mean bond length averages each kind of bond's median. The formation energy is from the elements' crystals and molecules, whose runs had their own cutoff and k-meshes, with no correction. ε∞ and the Born charges are plain r²SCAN's. The spectrum is VASP's r²SCAN+U, with a U of 3 eV on La's 4f shell, in Dudarev's form. It is of independent electrons on a 2×2×2 mesh, with the empty bands raised by HSE06's shift from r²SCAN+U's levels. Tauc's line is fitted where α is 30,000 to 200,000 per cm, and no gap is given where it ends well below the cells' lowest transitions. The index is at 633 nm, from ε∞ in a finite field, with that spectrum's dispersion.", "check_against_measurements": {"summary": "Against measurements on dense films and bulk glasses of oxides and oxynitrides, this method's mean error, and its root-mean-square error in a change, were: density 1% low and 5% (45 cases); Young's modulus 18% low and 21% (29 cases); index 1% high and 3% (34 cases); dielectric constant κ 3% low and 37% (76 cases); Tauc gap 13% low and 23% (31 cases, and 1 with no value). Over amorphous materials of all sorts, they were 1% high and 2% for 50 bond lengths, and 1% high and 13% for 53 coordination numbers. No formation energy or thermal conductivity was compared. Those cases had no U on La, so the Tauc gap and the index with it haven't been compared with measurements.", "properties": {"density": {"bar": "met", "least_change_taken_as_resolved": "12%"}, "Young's modulus": {"bar": "missed, with an error in a change of 21% (23% among films), against a bar of 11% and 64% for predicting no change", "least_change_taken_as_resolved": "26%"}, "refractive index": {"bar": "missed, with an error in a change of 4.1% among films, against a bar of 3.5% and 19% for predicting no change", "least_change_taken_as_resolved": "7%"}, "dielectric constant κ": {"bar": "missed, with an error in a change of 37% (45% among films), against a bar of 15% and 90% for predicting no change", "least_change_taken_as_resolved": "57%"}, "Tauc gap": {"bar": "missed, with an error in a change of 23%, against a bar of 9% and 39% for predicting no change", "least_change_taken_as_resolved": "26%"}, "mean bond length": {"bar": "missed, with an error in a change of 2.7% among films, against a bar of 2% and 22% for predicting no change", "least_change_taken_as_resolved": "4%"}, "mean coordination number": {"bar": "missed, with an error in a change of 13% (15% among films), against a bar of 10% and 69% for predicting no change", "least_change_taken_as_resolved": "17%"}}}, "density_g_per_cm3": {"mean": 3.67, "standard_error": 0.051, "cells": 6}, "youngs_modulus_gpa": {"mean": 69.055, "standard_error": 4.664, "cells": 5}, "refractive_index": {"mean": 1.669, "standard_error": 0.01, "cells": 4}, "static_dielectric_constant": {"mean": 8.933, "standard_error": 0.326, "cells": 4}, "tauc_gap_ev": {"mean": 6.36, "standard_error": 0.056, "cells": 4}, "mean_coordination": {"mean": 4.963, "standard_error": 0.044, "cells": 6}, "mean_bond_length_angstrom": {"mean": 2.045, "standard_error": 0.007, "cells": 6}, "formation_energy_ev_per_atom": {"mean": -3.224, "standard_error": 0.008, "cells": 6}, "reuss_lower_bound_on_youngs_modulus_gpa": 61.766, "neighbours": {"La": {"O": {"number": 6.788, "median_distance_angstrom": 2.492}}, "O": {"La": {"number": 0.915, "median_distance_angstrom": 2.492}, "Si": {"number": 1.482, "median_distance_angstrom": 1.628}, "Sr": {"number": 0.394, "median_distance_angstrom": 2.574}}, "Si": {"O": {"number": 4.0, "median_distance_angstrom": 1.628}}, "Sr": {"O": {"number": 6.909, "median_distance_angstrom": 2.574}}}, "spectrum": {"note": "Near and below the gap it includes the defect states that so fast a quench leaves.", "photon_energy_ev": [5.4, 5.9, 6.4, 6.9, 7.4, 7.9, 8.4, 8.9, 9.4], "epsilon_2": [0.001, 0.009, 0.049, 0.16, 0.454, 0.918, 1.556, 2.028, 2.4]}, "notes_on_the_results": {"remarks": ["Cell 1 gave no elastic constants. They came out unstable, which this method's noise can cause.", "HSE06's highest filled and lowest empty levels at Γ, which may be a defect's, lie 5.38, 5.57, 5.35, 5.50 eV apart in the cells. It puts the six levels on each side of the gap 1.16 eV further apart, on average, than r²SCAN+U does.", "Tauc's line is fitted to the cells' mean r²SCAN+U spectrum of independent electrons, raised by that much, where α is 30,000 to 200,000 cm⁻¹. α first reaches 10,000 cm⁻¹ at 6.50 eV and 100,000 cm⁻¹ at 7.50 eV.", "The cells' own indices are 1.640, 1.681, 1.672, 1.683, and those cells' mean density is 3.682 g/cm³."]}, "run_times": ["melt and quench on the learned potential PET-MAD-S 1.6 (with VASP's single points, to correct its pressure), 6 runs (97 to 103 atoms): 3,647 to 7,495 s each on 4 vCPUs (AMD EPYC, Intel Xeon).", "r²SCAN+rVV10 relaxation in VASP, 6 runs (97 to 103 atoms): 386 to 1,831 s each on 16 vCPUs (AMD EPYC, Intel Xeon).", "r²SCAN response to a field in VASP, 4 runs (97 to 103 atoms): 1,995 to 3,680 s each on 16 vCPUs (AMD EPYC).", "r²SCAN response to a field in VASP (again, by damped steps, as the Born charges had missed their sum rule), 2 runs (100 to 103 atoms): 2,728 to 2,955 s each on 16 vCPUs (AMD EPYC).", "r²SCAN+rVV10 force constants in VASP, 4 runs (97 to 103 atoms): 813 to 1,275 s each on 16 vCPUs (AMD EPYC).", "r²SCAN+rVV10 elastic constants in VASP, with no result: 1,679 s on 16 vCPUs (Intel Xeon).", "HSE06 levels in VASP, 4 runs (97 to 103 atoms): 205 to 327 s each on 16 vCPUs (AMD EPYC, Intel Xeon).", "r²SCAN+rVV10 elastic constants in VASP, 5 runs (97 to 103 atoms): 991 to 3,897 s each on 16 vCPUs (AMD EPYC).", "r²SCAN+U levels in VASP, 4 runs (97 to 103 atoms): 143 to 192 s each on 4 vCPUs (AMD EPYC, Intel Xeon).", "r²SCAN+U optical spectrum in VASP, 4 runs (97 to 103 atoms): 542 to 804 s each on 16 vCPUs (AMD EPYC, Intel Xeon)."]}